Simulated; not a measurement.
{"formula": "Hf3Fe8Sn", "space_group": "R3m", "property": "Bader charges", "method": {"name": "r²SCAN, with Bader's analysis of the density", "program": "our DFT code", "known_error": "In our tests on over 100 crystals, our DFT code's and VASP's mean charges of an element differed by 0.01 e in the median, and by about 0.3 e at most, in perchlorates, where our DFT code's match a calculation with all the electrons."}, "notes": ["Sites are numbered by element in the order of the structure's list, and are given only where an element's atoms differ by 0.05 e or more.", "A Bader charge is not an oxidation state: in a salt it's usually smaller, and in an alloy it also counts how the atoms share the space.", "Our own script averages the atoms' charges, and gives any maximum of the density on a bond between two like atoms of a non-metal or metalloid to those atoms.", "Electrons between the atoms, as in an electride, count as an atom's unless the density has a maximum there.", "The values leave out spin–orbit coupling.", "The remaining notes are on the crystal's structure and ground state.", "r²SCAN can give a metal moments that are too large, or that the real one lacks, and can choose the wrong order."], "structure": {"cell": {"a": 4.968, "c": 24.328}, "sites": [["Hf", "3a", 0, 0, 0], ["Hf", "3a", 0, 0, 0.1257], ["Hf", "3a", 0, 0, 0.502], ["Fe", "3a", 0, 0, 0.3132], ["Fe", "3a", 0, 0, 0.813], ["Fe", "9b", 0.166, 0.834, 0.3971], ["Fe", "9b", 0.1676, 0.8324, 0.8956], ["Sn", "3a", 0, 0, 0.6268]], "relaxed_in": "r²SCAN", "starting_structure": "a calculated one from the Alexandria database"}, "values": {"mean_charges_e": {"Hf": 1.36, "Fe": -0.48, "Sn": -0.22}, "charges_of_unlike_sites_e": {"Fe1": -0.35, "Fe2": -0.58, "Fe3": -0.53, "Fe4": -0.44}, "mean_basin_volumes_Å3": {"Hf": 14.2, "Fe": 13.9, "Sn": 19.8}}, "ground_state": {"method": "r²SCAN", "program": "our DFT code", "energy_above_hull_meV_per_atom": 0, "magnetic_order": "ferrimagnetic"}, "run_times": {"this_property": ["Our DFT code, r²SCAN single point with Bader charges (12 atoms, 512 k-points, spin-polarised): 67 s on 16 vCPUs (AMD EPYC)."]}}